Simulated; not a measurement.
{"formula": "Ni2MnIn", "space_group": "Fm-3m", "property": "relaxed structure and ground state", "method": {"name": "HSEsol", "program": "dft", "in_general": "The crystal is relaxed with density functional theory in a plane-wave PAW code, using HSEsol, a hybrid of PBEsol with a quarter of exact exchange at short range, with spin. DFT starts from a learned potential's guess (PET-MAD or PET-OMat) where that lies near the starting structure, and from the starting structure too where the guess goes far. A few collinear magnetic orders are tried wherever a moment survives, and the relaxation keeps the starting symmetry unless such an order lowers it. All this is at 0 K, for perfectly ordered crystals, without zero-point energy, spin–orbit coupling, a Hubbard U or long-range dispersion forces. Here r²SCAN relaxes each crystal first and searches its magnetic orders. HSEsol then relaxes it again on a coarser k-mesh, and its energy is corrected to the usual mesh by the change that r²SCAN shows between the two. In HSE06, where we tested it, that leaves an error of about 2 meV per atom in an insulator, and up to 20 in a metal. Where both functionals give a crystal no moments and a gap of over 0.15 eV, and r²SCAN shows that the coarser mesh displaces its structure, that is corrected in the same way.", "caveats": ["Elemental Ni's magnetic order and energy are in doubt, since its d orbitals have several states. In our tests in HSE06, a ferromagnet of lower symmetry lay 0.05 eV per atom below the cubic one that was compared.", "In a magnetic alloy or element, HSEsol has several states of the d orbitals, and one of lower symmetry may lie below this one. In our tests in HSE06 one did in four of eight such metals, by 0.04 to 0.21 eV per atom. Opposed spins can themselves lower the symmetry and reach such a state, so the difference between the two orders may be off by as much.", "HSEsol keeps HSE06's screening length, which HSE06's authors chose partly by its agreement with 13 solids' measured band gaps."]}, "notes": ["In a magnetic alloy or element, HSEsol has several states of the d orbitals, and one of lower symmetry may lie below this one. In our tests in HSE06 one did in four of eight such metals, by 0.04 to 0.21 eV per atom. Opposed spins can themselves lower the symmetry and reach such a state, so the difference between the two orders may be off by as much.", "HSEsol began from r²SCAN's result, and ran on a coarser k-mesh. Its energy is corrected to the usual mesh by the change that r²SCAN shows between the two, which in a metal leaves it uncertain by 5 to 20 meV per atom.", "Elemental Ni's magnetic order and energy are in doubt, since its d orbitals have several states. In our tests in HSE06, a ferromagnet of lower symmetry lay 0.05 eV per atom below the cubic one that was compared."], "values": {"volume_Å3_per_atom": 13.78, "density_g_per_cm3": 8.65, "formation_energy_eV_per_atom": -0.329, "band_gap_eV": 0.0, "magnetic_order": "ferromagnetic", "net_spin_moment_μB_per_formula_unit": 6.0, "largest_atomic_spin_moment_μB": 4.15}, "structure": {"cell": {"a": 6.041}, "sites": [["Ni", "8c", 0.25, 0.25, 0.25], ["Mn", "4a", 0, 0, 0], ["In", "4b", 0.5, 0.5, 0.5]], "relaxed_in": "HSEsol", "starting_structure": "a measured one from the Crystallography Open Database", "before_relaxation": {"space_group": "Fm-3m", "cell": {"a": 6.075}, "sites": [["Ni", "8c", 0.25, 0.25, 0.25], ["Mn", "4a", 0, 0, 0], ["In", "4b", 0.5, 0.5, 0.5]]}}, "measured": ["Measured at an unlisted temperature: a = 6.075 Å (Buschow et al., Journal of Magnetism and Magnetic Materials 38, 1, 1983; COD 1537968). The relaxed volume is 1.7% smaller."], "notes_on_the_results": {"notes": ["Relaxed Ni₂MnIn: space group Fm-3m, 4 atoms in the primitive cell, 13.78 Å³ per atom, 8.65 g/cm³", "Neighbours: Ni has 4 Mn at 2.62 Å, 4 In at 2.62 Å and 6 Ni at 3.02 Å. Mn has 8 Ni at 2.62 Å and 6 In at 3.02 Å. In has 8 Ni at 2.62 Å and 6 Mn at 3.02 Å.", "Formation energy: −0.329 eV per atom, from ferromagnetic fcc Ni (space group Fm-3m), antiferromagnetic δ-Mn (space group Im-3m, not its usual form) and tetragonal In (space group I4/mmm).", "Magnetism: ferromagnetic, with a net moment of 6.00 μB per formula unit (μ₀M = 1.268 T). The moments within atomic spheres, whose radii are about 0.4 of each atom's shortest bond and so grow with it, are Ni 0.93, Mn 4.15 μB. r²SCAN searched the magnetic orders from six collinear starts, and its best with opposed spins was then relaxed in HSEsol too. In HSEsol that lies 60 meV per Ni or Mn atom above parallel spins, give or take 27 on these k-meshes. In r²SCAN itself, the best order with opposed spins lies 31 meV per Ni or Mn atom above parallel spins.", "r²SCAN had relaxed the crystal to 13.68 Å³ per atom.", "Band gap (HSEsol): none, so it is a metal."]}, "run_times": {"this_calculation": ["r²SCAN single point, 11 runs (spin-polarised): from 5 s (4 atoms, 6×6×6 k-mesh) to 23 s (16 atoms, 128 k-points, light settings) on 4 vCPUs, summing to 2.2 min.", "r²SCAN relaxation (4 atoms, 9×9×9 k-mesh, spin-polarised, 4 steps): 8 s on 4 vCPUs (AMD EPYC).", "r²SCAN relaxation, 2 runs (spin-polarised): 6 s (8 atoms, 392 k-points, 5 steps) and 11 s (4 atoms, 16×16×16 k-mesh, 4 steps) on 16 vCPUs.", "r²SCAN single point (4 atoms, 8×8×8 k-mesh, spin-polarised, light settings): 11 s on 4 vCPUs (AMD EPYC).", "HSEsol single point, 4 runs (spin-polarised): from 55 s (4 atoms, 8×8×8 k-mesh) to 3.4 min (8 atoms, 256 k-points) on 16 vCPUs, summing to 9.0 min.", "HSEsol relaxation, 2 runs (spin-polarised): 2.5 min (4 atoms, 8×8×8 k-mesh, 3 steps) and 7.8 min (8 atoms, 256 k-points, 4 steps) on 16 vCPUs (AMD EPYC).", "Together these used 5.4 vCPU-hours."]}}